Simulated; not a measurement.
{"formula": "Na3Cu(NO3)(P2O7)·3H2O", "space_group": "P2_1/m", "property": "refractive index and optical absorption", "method": {"name": "r²SCAN by independent particles, moved to HSE06's gap, without excitons, local fields, phonons or spin–orbit coupling", "program": "dft", "known_error": "We have no test on magnets, and in our tests on 54 other crystals with direct gaps over 1.2 eV, it missed the refractive index measured below the gap by 3% on average."}, "notes": ["The nitrate ion also absorbs light near 4.1 eV, by an excitation within the ion, which a band gap leaves out (in water at 303 nm: Holliman et al., 2017, Sci. Rep. 7, 11105).", "The onsets share the error of HSE06's gap. In our tests on nine magnetic oxides of copper, HSE06's gap was always wider than the measured one, by 1.4 eV on average.", "Coordinates of k are in the reciprocal axes of the conventional cell.", "The remaining notes are on the crystal's structure and ground state.", "r²SCAN can choose the wrong magnetic order, or give one to a crystal that really has none."], "caution": "Some of these results are doubtful; see the notes after them.", "structure": {"cell": {"a": 7.224, "b": 8.22, "c": 9.879, "beta": 107.21}, "sites": [["Na", "2e", 0.3369, 0.25, 0.569], ["Na", "4f", 0.4696, 0.0359, 0.18], ["Cu", "2a", 0, 0, 0], ["P", "2e", 0.2314, 0.25, 0.8716], ["P", "2e", 0.8264, 0.25, 0.7531], ["N", "2e", 0.1204, 0.25, 0.2768], ["H", "2e", 0.5896, 0.25, 0.0017], ["H", "2e", 0.7677, 0.25, 0.1337], ["H", "4f", 0.1698, 0.5744, 0.6129], ["H", "4f", 0.3006, 0.6077, 0.519], ["O", "2e", 0.0172, 0.25, 0.15], ["O", "2e", 0.0417, 0.25, 0.7324], ["O", "2e", 0.041, 0.25, 0.3742], ["O", "2e", 0.3012, 0.25, 0.3071], ["O", "2e", 0.4055, 0.25, 0.8168], ["O", "2e", 0.6262, 0.25, 0.1048], ["O", "2e", 0.6816, 0.25, 0.6072], ["O", "4f", 0.1855, 0.5952, 0.1649], ["O", "4f", 0.2223, 0.0941, 0.9537], ["O", "4f", 0.2864, 0.5353, 0.5946]], "relaxed_in": "r²SCAN", "starting_structure": "a measured one from the Crystallography Open Database"}, "values": {"refractive_index_at_long_wavelengths": 1.53, "electronic_permittivity": 2.33, "refractive_index_at_589_nm": 1.54, "refractive_index_at_589_nm_by_polarisation": {"along b": 1.49, "at 7° from a": 1.56, "nearly perpendicular to the ab plane": 1.58}, "birefringence_at_long_wavelengths": 0.085, "birefringence_at_589_nm": 0.091, "abbe_number": 51, "onset_of_direct_absorption_at_1_per_μm_eV": 4.52, "onset_above_band_gap_eV": 0.01, "onset_of_direct_absorption_at_10_per_μm_eV": 4.55, "direct_absorption_at_589_nm_per_μm": 0, "efficiency_of_an_ideal_solar_cell_0.5_μm_thick_by_direct_absorption_percent": 0.0}, "ground_state": {"method": "r²SCAN", "program": "dft", "energy_above_hull_meV_per_atom": 0, "magnetic_order": "antiferromagnetic"}, "notes_on_the_results": {"notes": ["Every transition is moved up by 2.41 eV, which makes the least direct gap 4.52 eV, as in HSE06. That is also its band gap, to within 0.02 eV.", "The transition across r²SCAN's least direct gap, at the zone-boundary point k = (0.5, 0.5, −0.5), is weak: its Kane energy 2|p|²/m is 0.07 eV, as a mean over polarisations. No transition at that point up to 3.0 eV higher has a mean Kane energy of 1 eV. But absorption is strong just above that gap, so the transition across the least direct gap doesn't describe the edge.", "Some polarisation reaches 1 per μm at 4.52 eV, but from 4.64 to 5.12 eV none does, and only at 5.27 eV do they all. The first polarisation lies along b and the last at 51° from a, 90° apart. In between, the strongest absorption falls back to 0.00 per μm, at 4.72 eV.", "Up to 12 eV, the mean ε₂, smoothed by 0.1 eV, has peaks of 0.27 at 5.3 eV, 1.7 at 6.0 eV, 1.7 at 8.1 eV and 0.88 at 8.7 eV.", "The shift exceeds the gap that it corrects, so the strength of the absorption near the edge is uncertain. Where that absorption is strong, the index is uncertain too, even at long wavelengths. In a magnet one shift for all transitions is crude, and those within an ion's own shell, which colour many such crystals, are missing.", "A weaker band lies below the main absorption, and the onset at 1 per μm may be either's.", "The remaining notes are on the crystal's structure and ground state.", "Without a U, the gap in r²SCAN of a compound with moments on an open d shell can be several times too narrow."]}, "run_times": {"this_property": ["HSE06 single point with band energies (52 atoms, 18 k-points, bands at 7 k-points, spin-polarised): 75 s on 32 vCPUs (AMD EPYC).", "r²SCAN single point with independent-particle optics (52 atoms, 72 k-points, 36-point k-mesh for the optics, 277 bands, k·p interpolation between the k-points, spin-polarised): 2.0 min on 16 vCPUs (AMD EPYC).", "r²SCAN single point with independent-particle optics (52 atoms, 72 k-points, 1 k-point for the optics, 69 empty bands, spin-polarised): 2.5 min on 16 vCPUs (AMD EPYC).", "Together these used 1.9 vCPU-hours."]}}